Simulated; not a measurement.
{"formula": "LaAg3Ga", "space_group": "Cmcm", "property": "electric field gradients and quadrupole couplings", "method": {"name": "r²SCAN", "program": "dft", "known_error": "In our tests on 74 crystals, 83 quadrupole couplings of various elements lay typically 10% from the measured ones, and within 25% four times in five, though small ones can be far off."}, "notes": ["The gradients are for atoms at rest. Vzz is the tensor's principal value of largest size. A coupling is the size of eQVzz/h, for the isotope's tabulated quadrupole moment Q (Stone, IAEA, INDC(NDS)-0833, 2021). A site's number counts its element's sites in the structure's order."], "caution": "Some of these results are doubtful; see the notes after them.", "structure": {"cell": {"a": 5.995, "b": 11.79, "c": 6.158}, "sites": [["La", "4c", 0, 0.2517, 0.25], ["Ag", "4c", 0, 0.6494, 0.25], ["Ag", "8e", 0.2483, 0, 0], ["Ga", "4c", 0, 0.8685, 0.25]], "relaxed_in": "r²SCAN", "starting_structure": "a calculated one from the Alexandria database"}, "values": {"sites": {"La": {"Vzz_1e21_V_per_m2": -3.57, "asymmetry": 0.79, "isotope": "139La", "quadrupole_coupling_size_MHz": 17.8, "highest_NQR_line_MHz": 3.56}, "Ag1": {"Vzz_1e21_V_per_m2": -8.54, "asymmetry": 0.74}, "Ag2": {"Vzz_1e21_V_per_m2": -4.86, "asymmetry": 0.47}, "Ga": {"Vzz_1e21_V_per_m2": -1.09, "asymmetry": 0.99, "isotope": "69Ga", "quadrupole_coupling_size_MHz": 4.51, "highest_NQR_line_MHz": 2.59}}}, "ground_state": {"method": "r²SCAN", "program": "dft", "energy_above_hull_meV_per_atom": 81, "magnetic_order": "none"}, "notes_on_the_results": {"notes": ["By Löwdin's projections, Ga's p orbital along the axis of Vzz holds 0.97 electrons, and the two across it 0.90 each on average. These counts move charge from anions to cations, so they compare only between sites with like neighbours, and to about 0.03 electron. In our tests an imbalance of under 0.2 electron followed the gradient poorly.", "At La, Ag1 and Ag2, a coarser mesh of k-points may change the gradient by up to a quarter, or by 0.04 × 10²¹ V/m² where it is small.", "Where the asymmetry is near 1, Vzz's sign and axis say little."]}, "run_times": {"this_property": ["r²SCAN single point with electric field gradients, 2 runs (10 atoms): 21 s (972 k-points) and 53 s (1,890 k-points) on 16 vCPUs (Intel Xeon).", "r²SCAN single point (10 atoms, 480 k-points): 1.9 min on 4 vCPUs (Intel Xeon).", "Together these used 27 vCPU-minutes."]}}